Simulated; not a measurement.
{"formula": "CsCe2CuTe4", "space_group": "Cmcm", "property": "orbital make-up of the electronic states", "method": {"name": "r²SCAN+rVV10, with Löwdin's projections of the states", "program": "our DFT code", "known_error": "In our tests on 61 crystals, our DFT code and VASP agreed within 0.05 eV on a centre and 1 point on a share nine times in ten, but another choice of orbitals often changes a share by 10 to 60% of itself, and typically moves a centre by 0.1 eV, or by 0.3 for an early metal's d and 0.7 for a metal's p."}, "notes": ["Our DFT code projects the states on free atoms' orbitals, made orthogonal by Löwdin's method, and our own script averages over energy, so counts and shares are approximate.", "A shell's centre is the mean energy of the middle 80% of its filled states, over all its element's atoms, and its marks are the means around their 10% and 90% points. Its count includes its share of the bonds, so a formally empty shell has one too.", "Energies are from the valence-band top, and states are counted down to −12 eV, or −17 for Cs 5p, Ce 5d, Te 5s and Te 5p. A shell may have gaps between its marks, so its centre is a mean and needn't be a level. Weight in a distant band can pull a mark far out, and the centre too.", "The shares of the highest filled and the lowest empty state are means over any states that are degenerate with them. Those within 0.3 eV can differ, since a flatter band nearby can outweigh that state.", "The rest of the states lies in shells that aren't named, such as most elements' outer s, or in no orbital, as between the atoms. Most metals' empty p shells aren't projected on, so their neighbours' counts and shares take in part of that weight.", "The empty d shell of Cs isn't projected on, so the other atoms' shares take in part of that weight.", "The d shell of Ce is wide enough to take in part of the neighbours' states, so its weight in the filled states can be too high.", "These states are calculated without spin–orbit coupling, which would split Ce 4f, Cs 5p and Te 5p.", "The remaining notes are on the crystal's structure and ground state.", "r²SCAN leaves the 4f electron of trivalent Ce at the Fermi level, which can make an insulator a metal. A partly filled 4f shell has several states in r²SCAN, and a calculation can end in one that is up to 0.1 eV per atom above the lowest.", "Beside the open 4f shell of trivalent Ce, Eu or Yb, the gap in r²SCAN+rVV10 usually opens at the 4f levels, and was 4 to 8 times too narrow in our tests on five oxides.", "r²SCAN+rVV10 can choose the wrong magnetic order, or give one to a crystal that really has none."], "caution": "The crystal's structure or ground state is in some doubt; see the notes after the results.", "structure": {"cell": {"a": 4.531, "b": 15.911, "c": 15.671}, "sites": [["Cs", "4c", 0, 0.1045, 0.25], ["Ce", "8f", 0, 0.3648, 0.0603], ["Cu", "4c", 0, 0.8358, 0.25], ["Te", "4a", 0, 0, 0], ["Te", "4c", 0, 0.4226, 0.25], ["Te", "8f", 0, 0.2624, 0.6146]], "relaxed_in": "r²SCAN+rVV10", "starting_structure": "a calculated one, made by putting other elements into a structure from the Materials Project or the Crystallography Open Database and relaxing it with the learned potential PET-OMat"}, "values": {"filled_shells": {"Cs 5p": {"electrons_per_atom": 6.0, "centre_eV": -8.63, "lower_mark_eV": -8.8, "upper_mark_eV": -8.5}, "Ce 5d": {"electrons_per_atom": 1.8, "centre_eV": null, "lower_mark_eV": null, "upper_mark_eV": -1.3}, "Ce 4f": {"electrons_per_atom": 1.3, "centre_eV": -0.13, "lower_mark_eV": -1.4, "upper_mark_eV": 0.0}, "Cu 3d": {"electrons_per_atom": 9.8, "centre_eV": -2.09, "lower_mark_eV": -3.1, "upper_mark_eV": -0.9}, "Te 5s": {"electrons_per_atom": 1.7, "centre_eV": -10.82, "lower_mark_eV": -11.2, "upper_mark_eV": -9.8}, "Te 5p": {"electrons_per_atom": 4.7, "centre_eV": -2.35, "lower_mark_eV": -3.7, "upper_mark_eV": -1.0}}, "shares_within_0.3_eV_of_the_valence_band_top_percent": {"Ce 4f": 99}, "shares_within_0.3_eV_of_the_conduction_band_bottom_percent": {"Ce 4f": 64, "Ce 5d": 30, "Te 5p": 2, "the rest": 3}, "shares_of_the_highest_filled_state_percent": {"Ce 4f": 100}, "shares_of_the_lowest_empty_state_percent": {"Ce 5d": 70, "Ce 4f": 14, "Te 5p": 6, "Cu 3d": 2, "the rest": 9}}, "ground_state": {"method": "r²SCAN+rVV10", "program": "our DFT code", "energy_above_hull_meV_per_atom": 7, "magnetic_order": "antiferromagnetic", "kind_of_order_is_decided_in_this_method": false}, "notes_on_the_results": {"notes": ["Part of Ce 5d lies far down, among the s bands, which pull its lower mark down to −9.3 eV, and can pull its centre too, which comes out at −3.01 eV, so neither is given as a value.", "The highest energy at which Cs 5p holds most of the states is −8.52 eV, and the next band begins 3.90 eV above that.", "The remaining notes are on the crystal's structure and ground state.", "The magnetic order is undecided, since the states that were compared may fill their orbitals differently."]}, "run_times": {"this_property": ["Our DFT code, r²SCAN+rVV10 single point with density of states (16 atoms, 147 k-points, 676-point k-mesh for the density of states, spin-polarised): 27 min on 16 vCPUs (Intel Xeon)."]}}